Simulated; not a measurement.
{"property": "how strain changes a hop's barrier", "host": "wurtzite ZnO", "formula": "ZnO", "defect": "an interstitial Cu", "symbol": "Cu_i", "method": "Plane-wave PAW DFT, in a supercell of 140 sites with one k-point away from Γ, Gaussian smearing of 0.01 eV and no symmetry, at 0 K and without vibrations, dispersion or spin–orbit coupling. The starts are the lowest form and the highest saddle of the lowest path for long-range travel that a search with elastic bands had found in r²SCAN, without strain and with an older build. r²SCAN relaxed the atoms to 0.005 eV/Å without strain, and to 0.01 at each strain of the series. The saddle, to twice those forces, came from a minimum-mode search that tested its curvature and order once but not its ends, and was mostly followed by relaxations across that mode and our own Newton steps along it. HSE06 and PBEsol each moved the atoms again, without strain. Each method has its own lattice and elastic constants, and its cutoff's middle is 570 eV in r²SCAN, 510 eV in HSE06 and 510 eV in PBEsol. Each relaxed cell was searched for lower electronic states. A strained one starts from the unstrained structure and magnetic order, so another form may come lower under strain. Dipoles come from the stress less the perfect supercell's, averaged over the defect's own symmetry. Charged formation energies have Kumagai and Oba's correction, with r²SCAN's static permittivity and its slope in the strain. Their dipoles take the band edge's own slope, in place of the program's estimated offset. A barrier is a plain difference of energies.", "known_error": "This kind missed its check against measurements. The main methods missed five measured migration volumes, all small, by 93% of their mean size on average. Only one was in a host with a gap, germanium, where r²SCAN has the right sign but over twice the size. No saddle's anisotropy was checked. A migration volume can depend on the supercell's size, mostly in oxides and Ge. In r²SCAN a larger supercell changed 13 of 77 migration volumes by over 10% and 0.5 Å³, with a median of 19% among those. Ten of them were among the 32 in oxides, and two among the five in Ge.", "definitions": "Strain and stress are positive in tension. The conventional cell's a lies along x and its b in the plane of x and y, and tensors are listed as xx, yy, zz, yz, xz and xy. The elastic dipole is minus the formation energy's slope in the strain, with the atoms' chemical potentials fixed. The relaxation volume is that energy's slope in the pressure, where 1 Å³ is 6.24 meV/GPa. It's the crystal's change of volume at a fixed number of sites. An atom's listed neighbours are only its nearest, and may leave out bonds that are over about a tenth longer. A charged defect's values depend on where its electrons go, and have the Fermi level tied to the valence band's top unless they name the conduction band. Where a strain splits either edge, dipoles and slopes take its mean. The barrier is the saddle's energy over the lowest form's, which needn't lie beside it, and leaves out the defect's formation. The migration dipole is the saddle's less the mean over the lowest form's orientations, and a positive migration volume means that pressure raises the barrier. Under biaxial strain the crystal is a film on the named plane with a free face, and under uniaxial stress a bar along the named direction with free sides, both by linear elasticity. Slopes are for the printed orientation under each equivalent plane or direction. The series takes at each sign the one that lowers the energy most, as if the defect could turn, and does so for the form and the saddle separately, so it gives the easiest copy of this hop, which needn't be enough for long-range travel. The barrier's slopes hold only while a strain splits the lowest form's orientations by less than kT.", "notes": ["Another form lay within 0.15 eV of the lowest, and could fall below it under strain.", "This charge needn't be the stable one at a given Fermi level.", "Without strain, one such path runs only within one plane, or any equivalent one, and the search found none as low that spreads further."], "host_crystal": {"space_group": "P6_3mc", "a_b_c_Å": {"r²SCAN": [3.236, 3.236, 5.211], "HSE06": [3.249, 3.249, 5.221], "PBEsol": [3.23, 3.23, 5.213]}, "volume_per_atom_Å3": {"r²SCAN": 11.81, "HSE06": 11.94, "PBEsol": 11.77}, "bulk_modulus_GPa": {"r²SCAN": 150, "HSE06": 145, "PBEsol": 145}, "elastic_constants_in_r²SCAN_GPa": {"C11": 210, "C12": 130, "C13": 113, "C33": 222, "C44": 38, "C66": 40}, "band_gap_eV": {"r²SCAN": 1.26, "HSE06": 2.52, "PBEsol": 0.72}, "gap_under_pressure_meV_per_GPa": {"r²SCAN": 10.3, "HSE06": 16.1, "PBEsol": 9.9}}, "lowest_form": {"charge": 1, "net_spin_μB": 0, "structure_in_r²SCAN": {"point_group_within_0.1_Å": "m", "in_words": "One Cu lies between the sites, with 2 O at 1.79 to 1.83 Å and 2 Zn at 2.27 to 2.39 Å. One Zn lies between the sites, with 2 O at 1.89 Å, 1 O at 2.11 Å, 1 Cu at 2.27 Å and 2 Zn at 2.64 to 2.65 Å. A site of Zn, which in the perfect crystal has 4 neighbours at a mean 1.97 Å, is empty, with 1 O at 2.02 Å, 2 O at 2.20 to 2.21 Å and 1 O at 2.41 Å from its middle. The host's other largest moves are O by 0.43 Å, Zn by 0.37 Å, Zn by 0.33 Å and Zn by 0.32 Å.", "nearest_atoms_Å": ["Zn 0.48 -0.28 -0.97", "Cu -0.63 0.37 0.90", "O 0.09 -0.06 2.48", "O -1.48 0.86 -0.65", "O 1.93 0.91 -0.74", "O 0.18 -2.13 -0.75", "O 0.21 -0.12 -3.05", "Zn -1.66 0.96 2.98", "Zn 1.97 0.97 -2.76", "Zn 0.15 -2.18 -2.78"]}, "Bader_charges_and_volumes_in_r²SCAN": "Cu +0.59 e and 12.9 Å³; Zn +1.18 e and 10.4 Å³; the perfect host's O -1.29 e and 13.1 Å³; the perfect host's Zn +1.29 e and 10.5 Å³", "elastic_dipole_eV": {"r²SCAN": [15.3, 14.6, 15.6, 1.1, -1.9, -0.6], "HSE06": [14.6, 13.9, 15.4, 1.2, -2.0, -0.6], "PBEsol": [14.9, 14.2, 15.0, 1.1, -1.9, -0.6]}, "relaxation_volume_Å3": {"r²SCAN": 16.2, "HSE06": 16.2, "PBEsol": 16.2}, "relaxation_volume_with_the_Fermi_level_at_the_conduction_band_Å3": {"r²SCAN": 17.9, "HSE06": 18.8, "PBEsol": 17.8}}, "saddle": {"charge": 1, "net_spin_μB": 0, "structure_in_r²SCAN": {"point_group_within_0.1_Å": "1", "in_words": "One Cu lies between the sites, with 1 O at 1.92 Å, 1 O at 2.28 Å and 5 Zn at 2.32 to 2.54 Å. The host's other largest moves are Zn by 0.72 Å and O by 0.32 Å.", "nearest_atoms_Å": ["Cu 0.00 0.00 0.00", "O -0.05 -1.41 1.30", "O 1.55 1.36 0.96", "Zn -0.07 -1.57 -1.71", "Zn 1.64 1.49 -1.07", "Zn 1.68 -0.51 1.76", "Zn -1.72 1.46 -1.06", "Zn -1.78 -0.51 1.75"]}, "Bader_charges_and_volumes_in_r²SCAN": "Cu +0.60 e and 10.5 Å³", "elastic_dipole_eV": {"r²SCAN": [12.6, 13.6, 12.1, -0.2, 0.1, 0.2], "HSE06": [11.8, 12.9, 11.2, -0.4, 0.0, 0.0], "PBEsol": [12.2, 13.2, 12.0, -0.1, 0.1, 0.5]}, "relaxation_volume_Å3": {"r²SCAN": 13.6, "HSE06": 13.2, "PBEsol": 13.7}, "relaxation_volume_with_the_Fermi_level_at_the_conduction_band_Å3": {"r²SCAN": 15.2, "HSE06": 15.8, "PBEsol": 15.3}}, "hop": {"largest_moves_between_its_ends": "Cu by (-1.4, 1.1, 1.0) Å, Zn by (0.4, 0.1, 0.9) Å and Zn by (-0.6, -0.4, 0.4) Å", "barrier_eV": {"r²SCAN": 0.47, "HSE06": 0.36, "PBEsol": 0.44}, "migration_dipole_eV": {"r²SCAN": [-2.4, -1.4, -3.5, -0.2, 0.1, 0.2], "HSE06": [-2.4, -1.3, -4.3, -0.4, 0.0, 0.0], "PBEsol": [-2.3, -1.4, -3.1, -0.1, 0.1, 0.5]}, "migration_volume_Å3": {"r²SCAN": -2.6, "HSE06": -3.0, "PBEsol": -2.5}, "slopes_of_the_barrier": {"meV_per_%_of_biaxial_strain": {"(0 0 1)": {"r²SCAN": 2, "HSE06": -4, "PBEsol": 6}}, "meV_per_%_of_strain_under_uniaxial_stress": {"[1 0 0]": {"r²SCAN": 8, "HSE06": 7, "PBEsol": 8}, "[1 1 0]": {"r²SCAN": -6, "HSE06": -5, "PBEsol": -8}, "[0 1 0]": {"r²SCAN": -1, "HSE06": -5, "PBEsol": 4}}}, "classical_rates_with_an_assumed_prefactor_of_1e13_per_s": {"at_400_°C": {"log10_of_hops_per_s": {"r²SCAN": 9.5, "HSE06": 10.3, "PBEsol": 9.7}, "factor_at_1_GPa_of_pressure": {"r²SCAN": 1.3, "HSE06": 1.4, "PBEsol": 1.3}, "range_of_the_methods_in_decades": 0.8}}}, "agreement_of_the_methods": "Each of the defect's volumes and slopes has 3 methods. Of the 6 that aren't close to zero, they agree on every sign, and their range is a median 5% of the largest size.", "series_in_r²SCAN": {"hydrostatic_pressure": {"volume_change_%": [-1.5, 0.0, 1.5], "pressure_GPa": [2.33, 0.0, -2.17], "lowest_form": {"mean_distance_from_Cu_to_its_2_nearest_O_Å": [1.808, 1.81, 1.813]}, "saddle": {"mean_distance_from_Cu_to_its_1_nearest_O_Å": [1.912, 1.915, 1.917]}, "barrier_eV": [0.434, 0.47, 0.507]}, "biaxial_strain_on_(0 0 1)": {"strain_%": [-2.0, -1.0, 0.0, 1.0, 2.0], "stress_GPa": [-4.6, -2.27, 0.0, 2.19, 4.27], "volume_change_per_unit_strain": 0.98, "lowest_form": {"mean_distance_from_Cu_to_its_2_nearest_O_Å": [1.817, 1.814, 1.81, 1.806, 1.803]}, "saddle": {"mean_distance_from_Cu_to_its_1_nearest_O_Å": [1.897, 1.906, 1.915, 1.925, 1.936]}, "barrier_eV": [0.472, 0.47, 0.47, 0.477, 0.498]}, "uniaxial_stress_along_[1 0 0]_unless_another_is_named": {"strain_%": [-1.0, 0.0, 1.0], "stress_GPa": [-1.21, 0.0, 1.18], "volume_change_per_unit_strain": 0.26, "lowest_form": {"direction": ["[1 1 0]", null, "[1 0 0]"], "mean_distance_from_Cu_to_its_2_nearest_O_Å": [1.811, 1.81, 1.809]}, "saddle": {"direction": ["[1 0 0]", null, "[1 1 0]"], "mean_distance_from_Cu_to_its_1_nearest_O_Å": [1.918, 1.915, 1.924]}, "barrier_eV": [0.472, 0.47, 0.467]}}, "run_times": ["r²SCAN relaxation and search for lower states of the perfect supercell, in the DFT code (140 atoms): 112 s on 8 vCPUs (AMD EPYC).", "r²SCAN relaxation and search for lower states, in the DFT code (141 atoms): 202 s on 8 vCPUs (AMD EPYC).", "r²SCAN relaxations and searches for lower states under strain of the perfect supercell, in the DFT code, 4 runs (140 atoms): 156 to 310 s each on 8 vCPUs (AMD EPYC).", "r²SCAN relaxations and searches for lower states under strain, in the DFT code (141 atoms): 1,194 s on 8 vCPUs (AMD EPYC).", "r²SCAN saddle search and search for lower states, in the DFT code (141 atoms): 880 s on 8 vCPUs (AMD EPYC).", "r²SCAN saddle searches and searches for lower states under strain, in the DFT code (141 atoms): 1,812 s on 8 vCPUs (AMD EPYC).", "HSE06 relaxation and search for lower states of the perfect supercell, in the DFT code (140 atoms): 24 s on one H200.", "HSE06 relaxation and search for lower states, in the DFT code (141 atoms): 30 s on one H100.", "HSE06 saddle search and search for lower states, in the DFT code (141 atoms): 28 s on one H200.", "PBEsol relaxation and search for lower states of the perfect supercell, in the DFT code (140 atoms): 54 s on 8 vCPUs (AMD EPYC).", "PBEsol relaxation and search for lower states, in the DFT code (141 atoms): 99 s on 8 vCPUs (AMD EPYC).", "PBEsol saddle search and search for lower states, in the DFT code (141 atoms): 115 s on 8 vCPUs (AMD EPYC)."]}